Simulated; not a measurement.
{"formula": "Zr3TaPd12", "space_group": "P4/mmm", "property": "relaxed structure and formation energy", "method": {"name": "r²SCAN", "program": "dft", "known_error": "On alloys and other crystals with few anions or none in our tests, it missed measured formation enthalpies by 0.05 eV per atom and volumes by 1.5% on average. Its competing phases and elements may have used any of our builds. Put on one zero, their energies agreed within 0.13 meV per atom in nine of ten, but about one magnetic run in fifty ended in another state."}, "notes": ["A learned potential took the relaxation's first steps, and DFT finished it. No distortion of lower symmetry was looked for, except any that an order of spins or orbitals brings, so the crystal may be unstable against one.", "The values with spin–orbit coupling rest on a further run, with no atom moved and the spins started along c. All the others leave it out.", "The hull is built from a list of measured and predicted phases of these elements, in the same method. Most of those were relaxed by a learned potential and then loosely by DFT, which in a few left the potential's cell as it was.", "In our tests the cohesive energies of 22 transition metals missed by 0.4 eV per atom on average, and a compound carries its elements' errors in proportion.", "The states at the Fermi level are averaged over about 0.1 eV.", "A label such as Zr1 counts that element's sites, in the structure's order.", "The formation energy is relative to ω-Zr (lower in r²SCAN than its usual form), bcc Ta and fcc Pd (ferromagnetic in r²SCAN, unlike the real metal; the moments lower that metal by about 10 meV per Pd atom).", "Our list of phases has no other structure of this formula, so none was compared.", "The magnetic orders were compared without spin–orbit coupling, which is strong on Ta, and can change which is lowest."], "caution": "Some of these results are doubtful; see the notes after them.", "structure": {"cell": {"a": 3.984, "c": 15.935}, "sites": [["Zr", "1a", 0, 0, 0], ["Zr", "2g", 0, 0, 0.2512], ["Ta", "1b", 0, 0, 0.5], ["Pd", "1c", 0.5, 0.5, 0], ["Pd", "1d", 0.5, 0.5, 0.5], ["Pd", "2h", 0.5, 0.5, 0.2526], ["Pd", "4i", 0, 0.5, 0.1259], ["Pd", "4i", 0, 0.5, 0.3787]], "relaxed_in": "r²SCAN", "before_relaxation": {"source": "a calculated one from the Alexandria database", "space_group": "P4/mmm", "cell": {"a": 4.02, "c": 16.076}, "sites": [["Zr", "1a", 0, 0, 0], ["Zr", "2g", 0, 0, 0.2514], ["Ta", "1b", 0, 0, 0.5], ["Pd", "1c", 0.5, 0.5, 0], ["Pd", "1d", 0.5, 0.5, 0.5], ["Pd", "2h", 0.5, 0.5, 0.2526], ["Pd", "4i", 0, 0.5, 0.126], ["Pd", "4i", 0, 0.5, 0.3791]]}}, "values": {"formation_energy_eV_per_atom": -0.684, "energy_above_hull_meV_per_atom": 71, "cohesive_energy_eV_per_atom": 5.32, "band_gap_eV": 0.0, "states_at_fermi_level_per_eV_per_atom": 0.54, "unenhanced_sommerfeld_coefficient_mJ_per_K2_per_mol_of_atoms": 1.28, "density_g_per_cm3": 11.37, "volume_Å3_per_atom": 15.81, "magnetic_order": "ferromagnetic", "kind_of_order_is_decided_in_this_method": false, "net_moment_μB_per_formula_unit": 0.67, "formation_energy_with_spin_orbit_eV_per_atom": -0.685, "band_gap_with_spin_orbit_eV": 0.0, "states_at_fermi_level_with_spin_orbit_per_eV_per_atom": 0.6, "dimensions_of_bonding": 3, "is_polar": false, "nearest_neighbours_Å": {"Pd–Pd": 2.78, "Ta–Pd": 2.78, "Zr–Pd": 2.82}, "neighbours": {"Zr1 and Zr2": "12 Pd at 2.82 to 2.85 Å [cuboctahedron]", "Ta": "12 Pd (8 at 2.78 and 4 at 2.82 Å) [cuboctahedron]", "Pd1, Pd3 and Pd4": "4 Zr at 2.82 to 2.83 Å and 8 Pd at 2.82 to 2.84 Å [cuboctahedron]", "Pd2": "8 Pd at 2.78 Å and 4 Ta at 2.82 Å [cuboctahedron]", "Pd5": "2 Ta at 2.78 Å, 8 Pd (2 at 2.78, 4 at 2.82 and 2 at 2.83 Å) and 2 Zr at 2.85 Å [cuboctahedron]"}, "shortest_distances_of_other_pairs_Å": {"Zr–Ta": 3.97, "Zr–Zr": 3.98, "Ta–Ta": 3.98}, "lowest_mixture_of_other_formulas": [{"formula": "ZrPd3", "space_group": "P6_3/mmc", "share_of_atoms": 0.75, "formation_energy_eV_per_atom": -0.847, "structure_is_from": "the Materials Project"}, {"formula": "TaPd3", "space_group": "I4/mmm", "share_of_atoms": 0.25, "formation_energy_eV_per_atom": -0.481, "structure_is_from": "the Materials Project"}], "energy_above_that_mixture_meV_per_atom": 71}, "notes_on_the_results": {"notes": ["The magnetic order is undecided, since the lowest states are too close to rank with confidence. DFT often gives a metal weak moments that the real one lacks, so this one's may not be real.", "Spin–orbit coupling takes its largest spin moment from 0.32 to 0.14 μB."]}, "run_times": {"relaxation_and_ground_state": ["The learned potential PET-MAD, first guess at the structure, which DFT may not use (16 atoms): 12 s on 4 vCPUs (AMD EPYC).", "r²SCAN single point, 2 runs (16 atoms): 20 s (32 k-points, spin-polarised) and 22 s (243 k-points, light settings) on 4 vCPUs (Intel Xeon).", "r²SCAN single point, 12 runs (spin-polarised): from 7 s (16 atoms, 200 k-points, light settings) to 2.8 min (32 atoms, 100 k-points, light settings) on 16 vCPUs, summing to 11 min.", "r²SCAN relaxation (16 atoms, 196 k-points, spin-polarised, 5 steps): 27 s on 16 vCPUs (Intel Xeon).", "r²SCAN single point with band energies (16 atoms, 1,152 k-points, bands at 111 k-points, spin-polarised): 1.7 min on 16 vCPUs (Intel Xeon).", "r²SCAN single point with density of states (16 atoms, 98 k-points, 784-point k-mesh for the density of states, spin-polarised): 34 s on 16 vCPUs (Intel Xeon).", "r²SCAN+SOC single point with density of states (16 atoms, 98 k-points, 784-point k-mesh for the density of states): 3.4 min on 16 vCPUs (Intel Xeon).", "Together these used 4.5 vCPU-hours."]}}